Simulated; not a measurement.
{"formula": "Cs2SnCl6", "space_group": "Fm-3m", "property": "orbital make-up of the electronic states", "method": {"name": "r²SCAN+rVV10, with Löwdin's projections of the states", "program": "our DFT code", "known_error": "In our tests on 61 crystals, our DFT code and VASP agreed within 0.05 eV on a centre and 1 point on a share nine times in ten, but another choice of orbitals often changes a share by 10 to 60% of itself, and typically moves a centre by 0.1 eV, or by 0.3 for an early metal's d and 0.7 for a metal's p."}, "notes": ["Our DFT code projects the states on free atoms' orbitals, made orthogonal by Löwdin's method, and our own script averages over energy, so counts and shares are approximate.", "A shell's centre is the mean energy of the middle 80% of its filled states, over all its element's atoms, and its marks are the means around their 10% and 90% points. Its count includes its share of the bonds, so a formally empty shell has one too.", "Energies are from the valence-band top, and states are counted down to −17 eV. A shell may have gaps between its marks, so its centre is a mean and needn't be a level. Weight in a distant band can pull a mark far out, and the centre too.", "The shares of the highest filled and the lowest empty state are means over any states that are degenerate with them. Those within 0.3 eV can differ, since a flatter band nearby can outweigh that state.", "The rest of the states lies in shells that aren't named, such as most elements' outer s, or in no orbital, as between the atoms. Most metals' empty p shells aren't projected on, so their neighbours' counts and shares take in part of that weight.", "The empty d shell of Cs isn't projected on, so the other atoms' shares take in part of that weight.", "These states are calculated without spin–orbit coupling, which would split Cs 5p and Sn 5p.", "The remaining notes are on the crystal's structure and ground state.", "The gap of a halide in r²SCAN+rVV10 is typically 25 to 35% too narrow, by our tests."], "structure": {"cell": {"a": 10.284}, "sites": [["Cs", "8c", 0.25, 0.25, 0.25], ["Sn", "4a", 0, 0, 0], ["Cl", "24e", 0.2384, 0, 0]], "relaxed_in": "r²SCAN+rVV10", "starting_structure": "a measured one from the Crystallography Open Database"}, "values": {"filled_shells": {"Cs 5p": {"electrons_per_atom": 6.0, "centre_eV": -5.6, "lower_mark_eV": -5.7, "upper_mark_eV": -5.2}, "Sn 5s": {"electrons_per_atom": 1.0, "centre_eV": -7.45, "lower_mark_eV": -14.4, "upper_mark_eV": -5.8}, "Sn 5p": {"electrons_per_atom": 1.8, "centre_eV": null, "lower_mark_eV": null, "upper_mark_eV": -2.8}, "Cl 3p": {"electrons_per_atom": 5.5, "centre_eV": -1.12, "lower_mark_eV": -3.3, "upper_mark_eV": -0.3}}, "shares_within_0.3_eV_of_the_valence_band_top_percent": {"Cl 3p": 99, "the rest": 1}, "shares_within_0.3_eV_of_the_conduction_band_bottom_percent": {"Cl 3p": 46, "Sn 5s": 40, "the rest": 14}, "shares_of_the_highest_filled_state_percent": {"Cl 3p": 100}, "shares_of_the_lowest_empty_state_percent": {"Cl 3p": 45, "Sn 5s": 39, "the rest": 16}}, "ground_state": {"method": "r²SCAN+rVV10", "program": "our DFT code", "energy_above_hull_meV_per_atom": 0, "magnetic_order": "none"}, "notes_on_the_results": {"notes": ["Part of Sn 5p lies far down, among the s bands, which pull its lower mark down to −13.7 eV, and can pull its centre too, which comes out at −6.58 eV, so neither is given as a value.", "The highest energy at which Cs 5p holds most of the states is −5.44 eV, and the next band begins 2.10 eV above that."]}, "run_times": {"this_property": ["Our DFT code, r²SCAN+rVV10 single point with density of states (9 atoms, 5×5×5 k-mesh, 10×10×10 k-mesh for the density of states): 9 s on 16 vCPUs (AMD EPYC)."]}}